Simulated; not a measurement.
{"formula": "Sr3Al3N5", "space_group": "P-1", "property": "infrared spectrum", "method": {"name": "r²SCAN, from the harmonic vibrations at Γ and the Born charges", "program": "dft", "known_error": "In our tests of r²SCAN on 200 measured infrared and Raman lines of 41 crystals, half of the frequencies were within 1.6% and nine in ten within 7%, soft ones worst, but no intensity was compared with a measurement."}, "notes": ["By symmetry, the optical modes are 33Ag, seen in Raman spectra alone; and 30Au, seen in infrared spectra alone.", "Only a few kinds of bond are examined in naming a mode's motion, so it may also stretch others.", "The lines are at their harmonic, transverse frequencies. Stability away from Γ wasn't calculated. Intensities are areas, averaged over directions and for a mole of the formula as it's written. A relative one has the largest as 100, and is null where symmetry forbids the line. Only the main shares of the kinetic energy are given.", "The remaining notes are on the crystal's structure and ground state.", "The gap in r²SCAN is typically 20 to 30% too narrow, by our tests."], "values": {"infrared_active_lines": 30, "strongest_line_cm-1": 581, "its_intensity_km_per_mol": 2155, "total_intensity_km_per_mol": 10862, "highest_polar_longitudinal_frequency_cm-1": 818, "lines": [{"frequency_cm-1": 72, "symmetry": "Au", "relative_intensity": 4, "raman_active": false, "kinetic_energy": "Sr 81%"}, {"frequency_cm-1": 81, "symmetry": "Ag", "relative_intensity": null, "raman_active": true, "kinetic_energy": "Sr 99%"}, {"frequency_cm-1": 102, "symmetry": "Au", "relative_intensity": 3, "raman_active": false, "kinetic_energy": "Sr 89%"}, {"frequency_cm-1": 109, "symmetry": "Ag", "relative_intensity": null, "raman_active": true, "kinetic_energy": "Sr 97%"}, {"frequency_cm-1": 113, "symmetry": "Ag", "relative_intensity": null, "raman_active": true, "kinetic_energy": "Sr 92%"}, {"frequency_cm-1": 121, "symmetry": "Au", "relative_intensity": 2, "raman_active": false, "kinetic_energy": "Sr 78%"}, {"frequency_cm-1": 127, "symmetry": "Ag", "relative_intensity": null, "raman_active": true, "kinetic_energy": "Sr 92%"}, {"frequency_cm-1": 135, "symmetry": "Au", "relative_intensity": 3, "raman_active": false, "kinetic_energy": "Sr 88%"}, {"frequency_cm-1": 137, "symmetry": "Ag", "relative_intensity": null, "raman_active": true, "kinetic_energy": "Sr 90%"}, {"frequency_cm-1": 139, "symmetry": "Au", "relative_intensity": 1, "raman_active": false, "kinetic_energy": "Sr 93%"}, {"frequency_cm-1": 147, "symmetry": "Au", "relative_intensity": 8, "raman_active": false, "kinetic_energy": "Sr 65%, Al 18%, N 17%"}, {"frequency_cm-1": 148, "symmetry": "Ag", "relative_intensity": null, "raman_active": true, "kinetic_energy": "Sr 90%"}, {"frequency_cm-1": 161, "symmetry": "Ag", "relative_intensity": null, "raman_active": true, "kinetic_energy": "Sr 93%"}, {"frequency_cm-1": 166, "symmetry": "Ag", "relative_intensity": null, "raman_active": true, "kinetic_energy": "Sr 92%"}, {"frequency_cm-1": 176, "symmetry": "Au", "relative_intensity": 0, "raman_active": false, "kinetic_energy": "Sr 87%"}, {"frequency_cm-1": 188, "symmetry": "Ag", "relative_intensity": null, "raman_active": true, "kinetic_energy": "Sr 95%"}, {"frequency_cm-1": 197, "symmetry": "Au", "relative_intensity": 28, "raman_active": false, "kinetic_energy": "N 40%, Sr 38%, Al 22%"}, {"frequency_cm-1": 214, "symmetry": "Au", "relative_intensity": 18, "raman_active": false, "kinetic_energy": "Sr 38%, N 32%, Al 31%"}, {"frequency_cm-1": 223, "symmetry": "Ag", "relative_intensity": null, "raman_active": true, "kinetic_energy": "N 70%, Al 19%"}, {"frequency_cm-1": 228, "symmetry": "Ag", "relative_intensity": null, "raman_active": true, "kinetic_energy": "N 47%, Al 38%, Sr 16%"}, {"frequency_cm-1": 267, "symmetry": "Au", "relative_intensity": 3, "raman_active": false, "kinetic_energy": "N 54%, Al 27%, Sr 19%"}, {"frequency_cm-1": 276, "symmetry": "Ag", "relative_intensity": null, "raman_active": true, "kinetic_energy": "N 62%, Al 28%"}, {"frequency_cm-1": 283, "symmetry": "Au", "relative_intensity": 14, "raman_active": false, "kinetic_energy": "N 53%, Al 31%, Sr 16%"}, {"frequency_cm-1": 290, "symmetry": "Ag", "relative_intensity": null, "raman_active": true, "kinetic_energy": "Al 59%, N 37%"}, {"frequency_cm-1": 313, "symmetry": "Ag", "relative_intensity": null, "raman_active": true, "kinetic_energy": "Al 52%, N 43%"}, {"frequency_cm-1": 326, "symmetry": "Au", "relative_intensity": 1, "raman_active": false, "kinetic_energy": "N 66%, Al 30%"}, {"frequency_cm-1": 328, "symmetry": "Ag", "relative_intensity": null, "raman_active": true, "kinetic_energy": "N 64%, Al 35%"}, {"frequency_cm-1": 332, "symmetry": "Au", "relative_intensity": 2, "raman_active": false, "kinetic_energy": "Al 53%, N 44%"}, {"frequency_cm-1": 346, "symmetry": "Ag", "relative_intensity": null, "raman_active": true, "kinetic_energy": "N 51%, Al 48%"}, {"frequency_cm-1": 361, "symmetry": "Au", "relative_intensity": 5, "raman_active": false, "kinetic_energy": "N 64%, Al 35%"}, {"frequency_cm-1": 370, "symmetry": "Ag", "relative_intensity": null, "raman_active": true, "kinetic_energy": "Al 49%, N 48%"}, {"frequency_cm-1": 376, "symmetry": "Ag", "relative_intensity": null, "raman_active": true, "kinetic_energy": "N 75%, Al 23%"}, {"frequency_cm-1": 379, "symmetry": "Au", "relative_intensity": 6, "raman_active": false, "kinetic_energy": "N 50%, Al 48%"}, {"frequency_cm-1": 390, "symmetry": "Au", "relative_intensity": 1, "raman_active": false, "kinetic_energy": "N 61%, Al 37%"}, {"frequency_cm-1": 400, "symmetry": "Ag", "relative_intensity": null, "raman_active": true, "kinetic_energy": "Al 70%, N 28%"}, {"frequency_cm-1": 416, "symmetry": "Ag", "relative_intensity": null, "raman_active": true, "kinetic_energy": "N 55%, Al 43%"}, {"frequency_cm-1": 423, "symmetry": "Au", "relative_intensity": 25, "raman_active": false, "kinetic_energy": "N 58%, Al 41%"}, {"frequency_cm-1": 437, "symmetry": "Au", "relative_intensity": 14, "raman_active": false, "kinetic_energy": "Al 57%, N 41%"}, {"frequency_cm-1": 454, "symmetry": "Ag", "relative_intensity": null, "raman_active": true, "kinetic_energy": "N 59%, Al 40%"}, {"frequency_cm-1": 455, "symmetry": "Au", "relative_intensity": 5, "raman_active": false, "kinetic_energy": "N 64%, Al 34%"}, {"frequency_cm-1": 477, "symmetry": "Ag", "relative_intensity": null, "raman_active": true, "kinetic_energy": "Al 68%, N 30%"}, {"frequency_cm-1": 507, "symmetry": "Ag", "relative_intensity": null, "raman_active": true, "kinetic_energy": "N 66%, Al 34%", "motion": "stretches Al–N"}, {"frequency_cm-1": 512, "symmetry": "Au", "relative_intensity": 15, "raman_active": false, "kinetic_energy": "Al 54%, N 46%"}, {"frequency_cm-1": 516, "symmetry": "Au", "relative_intensity": 16, "raman_active": false, "kinetic_energy": "N 59%, Al 40%", "motion": "stretches Al–N"}, {"frequency_cm-1": 520, "symmetry": "Ag", "relative_intensity": null, "raman_active": true, "kinetic_energy": "N 66%, Al 34%"}, {"frequency_cm-1": 530, "symmetry": "Au", "relative_intensity": 17, "raman_active": false, "kinetic_energy": "N 76%, Al 23%", "motion": "stretches Al–N"}, {"frequency_cm-1": 539, "symmetry": "Ag", "relative_intensity": null, "raman_active": true, "kinetic_energy": "N 63%, Al 36%", "motion": "stretches Al–N"}, {"frequency_cm-1": 559, "symmetry": "Ag", "relative_intensity": null, "raman_active": true, "kinetic_energy": "N 82%, Al 17%", "motion": "stretches Al–N"}, {"frequency_cm-1": 581, "symmetry": "Au", "relative_intensity": 100, "raman_active": false, "kinetic_energy": "N 62%, Al 37%", "motion": "stretches Al–N"}, {"frequency_cm-1": 591, "symmetry": "Ag", "relative_intensity": null, "raman_active": true, "kinetic_energy": "N 59%, Al 40%", "motion": "stretches Al–N"}, {"frequency_cm-1": 602, "symmetry": "Au", "relative_intensity": 11, "raman_active": false, "kinetic_energy": "N 82%, Al 18%", "motion": "stretches Al–N"}, {"frequency_cm-1": 607, "symmetry": "Au", "relative_intensity": 64, "raman_active": false, "kinetic_energy": "N 63%, Al 37%", "motion": "stretches Al–N"}, {"frequency_cm-1": 622, "symmetry": "Ag", "relative_intensity": null, "raman_active": true, "kinetic_energy": "N 50%, Al 50%", "motion": "stretches Al–N"}, {"frequency_cm-1": 625, "symmetry": "Au", "relative_intensity": 36, "raman_active": false, "kinetic_energy": "N 57%, Al 42%", "motion": "stretches Al–N"}, {"frequency_cm-1": 652, "symmetry": "Au", "relative_intensity": 56, "raman_active": false, "kinetic_energy": "N 69%, Al 31%", "motion": "stretches Al–N"}, {"frequency_cm-1": 658, "symmetry": "Au", "relative_intensity": 15, "raman_active": false, "kinetic_energy": "N 72%, Al 28%", "motion": "stretches Al–N"}, {"frequency_cm-1": 661, "symmetry": "Ag", "relative_intensity": null, "raman_active": true, "kinetic_energy": "N 74%, Al 26%", "motion": "stretches Al–N"}, {"frequency_cm-1": 680, "symmetry": "Ag", "relative_intensity": null, "raman_active": true, "kinetic_energy": "N 75%, Al 24%", "motion": "stretches Al–N"}, {"frequency_cm-1": 717, "symmetry": "Ag", "relative_intensity": null, "raman_active": true, "kinetic_energy": "N 90%", "motion": "stretches Al–N"}, {"frequency_cm-1": 743, "symmetry": "Ag", "relative_intensity": null, "raman_active": true, "kinetic_energy": "N 86%", "motion": "stretches Al–N"}, {"frequency_cm-1": 756, "symmetry": "Au", "relative_intensity": 14, "raman_active": false, "kinetic_energy": "N 92%", "motion": "stretches Al–N"}, {"frequency_cm-1": 774, "symmetry": "Au", "relative_intensity": 16, "raman_active": false, "kinetic_energy": "N 82%, Al 18%", "motion": "stretches Al–N"}, {"frequency_cm-1": 794, "symmetry": "Ag", "relative_intensity": null, "raman_active": true, "kinetic_energy": "N 86%", "motion": "stretches Al–N"}]}, "structure": {"cell": {"a": 5.729, "b": 7.249, "c": 8.57, "alpha": 108.91, "beta": 102.72, "gamma": 96.12}, "sites": [["Sr", "2i", 0.1638, 0.1556, 0.2083], ["Sr", "2i", 0.1693, 0.3582, 0.8787], ["Sr", "2i", 0.3115, 0.9229, 0.6085], ["Al", "2i", 0.2006, 0.4615, 0.5758], ["Al", "2i", 0.3891, 0.6144, 0.2912], ["Al", "2i", 0.4104, 0.8178, 0.9735], ["N", "2i", 0.1236, 0.5516, 0.387], ["N", "2i", 0.2706, 0.0194, 0.9111], ["N", "2i", 0.2815, 0.7197, 0.1213], ["N", "2i", 0.3249, 0.225, 0.5317], ["N", "2i", 0.4487, 0.6081, 0.7818]], "relaxed_in": "r²SCAN", "starting_structure": "a calculated one from the Materials Project"}, "ground_state": {"method": "r²SCAN", "program": "dft", "energy_above_hull_meV_per_atom": 0, "magnetic_order": "none"}, "notes_on_the_results": {"notes": ["The Born charges, as means over directions and each element's atoms, are 2.39 for Sr, 2.31 for Al and −2.82 for N. A line's dipole needn't follow from the mean Born charges, since their principal values run from 1.77 to 2.85 for Al and from −3.55 to −2.07 for N."]}, "run_times": {"this_property": ["r²SCAN DFPT Γ-point phonons, permittivity and Born charges with their ground state (22 atoms, 54 k-points, further k-points of its own for the field's response): 6 s on one H100 GPU."]}}